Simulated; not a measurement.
{"material": "amorphous SiO₂/largely crystalline HfO₂ with an oxide layer of 75% Mo and 25% Tc", "family": "dipole layers between amorphous silica and largely crystalline hafnia", "design": {"dopant": "Tc", "codopant": "Mo", "share": 75}, "added_cations_1e14_per_cm2": {"Mo": 5.44, "Tc": 1.81}, "method": "Learned potentials made this structure. NEP89 quenched the two films, and PET-MAD relaxed them, and then, with every mass set to 25 u, melted the middle of the stack at 5000 K, held it at 3200 K for 4.5 ps, cooled it to 1400 K in 9 ps and then to 100 K, and relaxed it. r²SCAN at 500 eV (PAW, Γ point, dipole correction) then relaxed it for up to 12 steps, towards 0.12 eV/Å. Atoms tagged 0 stayed where the potentials put them, and those tagged 2 moved as one body. The undoped stacks' and crystalline oxides' values were calculated beforehand in the DFT code, with the same PAW files. A threshold shift is the vacuum step of a blank, which is the same stack with a layer of HfO₂, less this stack's. In trials with Tc alone, no chain of bonds joined the silica to the hafnia in 8 of 11 cells. The shift of such a cell is that of two separate faces with the oxide between them, and not of a bonded gate stack.", "check_against_measurements": "This method missed its check: for six elements, differences between mean shifts were 0.32 V off, where 0.25 was allowed and predicting no change gives 0.44. That supports a large change's direction, and not its size. The other quantities are unchecked. No measured shift was compared for Mo. No measured shift was compared for Tc.", "limits": "There is no silicon channel, gate metal or fixed charge, and the layer was put at the interface by hand. The potentials have no explicit long-range electrostatics. PET-MAD's energies favour large dipoles more than r²SCAN's do, so it probably exaggerates differences between layers. The slab's free faces can set its gap. The melt's height is fixed by an assumed volume for each oxide, which the added thickness mostly repeats.", "note": "This is one small glass. Its step scatters from glass to glass by 0.6 to 1.2 V, depending on the layer, so only the mean of many is a prediction. A state's shares are as the DFT code divides it among the atoms, and another division would give other shares.", "zero_of_the_shifts": "The blank only adds HfO₂ to HfO₂, which should shift nothing, yet its vacuum step lies 0.26 ± 0.05 V from that of the stack with no layer, for an unknown cause. So the zero of these shifts is unsure by about that much, and those from the blank were mostly more negative than the measured ones.", "r2SCAN": {"vacuum_step_hafnia_less_silica_eV": -0.771, "slab_gap_eV": 1.191, "highest_filled_state_shares": {"O": 0.94, "Si": 0.0, "Hf": 0.06, "Mo": 0.0, "Tc": 0.0}, "lowest_empty_state_shares": {"O": 0.47, "Si": 0.0, "Hf": 0.03, "Mo": 0.0, "Tc": 0.5}, "threshold_shift_V": -1.087, "largest_force_left_eV_per_angstrom": 0.331, "dopants": {"Mo": {"effective_coordination_number": 3.84, "oxygen_bond_angstrom": 1.776, "share_of_its_oxygens_on_Si": 0.05, "share_of_its_oxygens_on_Hf": 0.38}, "Tc": {"effective_coordination_number": 4.02, "oxygen_bond_angstrom": 1.737, "share_of_its_oxygens_on_Si": 0.0, "share_of_its_oxygens_on_Hf": 0.67}}, "Si_O_Si_bridges": 46, "oxygens_on_one_Si": 4, "O_O_bonds": 0}, "structure_from_the_learned_potentials": {"cell_angstrom": [10.5, 10.5, 31.0], "elements": "O O Si O Si O O O O O Si Si O O O O O O O Si O O Si O O O O O Si O O O O Si O Si O Si O O Si O O O Si O O O Si O Si Si Si Si Si O O O O O O O O O Si Si Si Si O Si O Si Hf O O O Hf Hf O O O O O O Hf Hf O O O O O O O O O O O O O O O Hf Hf O O Hf Hf O O Hf Hf O O O Hf O O Hf Hf Hf O Hf O O O O O Hf O O Hf Hf O Hf O O O O Hf Hf O O Hf Hf Mo O Mo O Mo O O Tc O O O O O O O O O O Tc Mo O O O O O Mo O O O O O Mo O", "tags": "000100110111100000111011001101010000010101100100101111111100111110000000112212212121222121111221222222112111122221221122112121122211211112121112111111111111111111111111111111111", "positions_angstrom": [[3.497, 2.172, 6.157], [4.709, 10.22, 8.484], [0.591, 2.062, 8.519], [7.297, 2.478, 9.267], [2.102, 1.363, 6.168], [1.678, 7.81, 5.06], [0.774, 10.427, 11.14], [2.944, 1.213, 9.908], [9.574, 1.588, 8.176], [8.712, 0.576, 10.439], [7.028, 4.036, 9.642], [9.686, 5.058, 11.134], [5.927, 4.335, 10.802], [1.025, 2.388, 5.502], [9.637, 4.157, 6.25], [4.038, 8.484, 5.712], [7.383, 0.137, 8.126], [5.687, 0.768, 6.317], [4.972, 8.104, 10.54], [4.665, 5.124, 11.502], [10.449, 5.968, 10.018], [10.448, 8.305, 8.792], [4.494, 1.015, 9.463], [8.479, 4.39, 10.289], [1.365, 6.654, 7.44], [8.922, 6.267, 7.871], [8.388, 7.58, 10.127], [2.377, 7.898, 9.7], [2.509, 8.99, 5.818], [9.729, 8.501, 12.371], [2.26, 10.498, 5.292], [0.43, 2.123, 10.136], [4.19, 7.248, 8.088], [8.236, 1.189, 8.994], [9.948, 6.637, 5.525], [6.011, 10.142, 7.459], [7.526, 5.428, 5.831], [3.874, 7.265, 9.67], [5.747, 3.474, 6.232], [5.22, 9.274, 12.889], [4.978, 2.168, 6.772], [9.009, 6.066, 12.22], [0.198, 4.122, 11.953], [4.911, 2.234, 8.415], [9.001, 5.64, 6.379], [7.142, 7.954, 12.304], [5.216, 6.1, 6.192], [1.629, 1.094, 7.716], [0.661, 2.852, 12.817], [0.963, 3.523, 7.879], [5.563, 7.916, 12.06], [9.542, 7.013, 9.144], [4.636, 0.18, 12.347], [2.183, 0.731, 11.255], [8.554, 7.561, 11.746], [3.828, 5.763, 10.264], [5.107, 6.399, 12.462], [8.469, 7.762, 17.246], [6.573, 4.87, 8.285], [2.074, 9.091, 7.37], [9.841, 9.963, 17.458], [5.264, 0.772, 10.908], [1.31, 3.206, 14.252], [3.129, 10.196, 11.998], [10.092, 1.035, 11.101], [6.244, 4.941, 6.678], [4.938, 7.596, 6.72], [1.471, 7.997, 8.366], [6.199, 8.6, 6.992], [1.042, 6.544, 5.841], [1.518, 5.007, 5.557], [0.704, 3.779, 6.277], [9.86, 9.031, 21.711], [4.767, 2.626, 21.806], [6.438, 6.543, 24.125], [9.938, 4.02, 23.935], [6.508, 4.079, 21.824], [8.188, 5.428, 24.417], [8.184, 9.307, 25.871], [8.215, 0.036, 22.269], [6.438, 4.019, 23.934], [1.154, 2.648, 21.993], [2.938, 6.542, 24.127], [6.969, 3.016, 20.094], [4.687, 5.429, 24.417], [1.186, 0.18, 24.403], [8.191, 6.868, 25.937], [8.18, 5.142, 22.305], [9.937, 1.3, 24.117], [2.825, 10.432, 20.352], [8.168, 8.045, 21.757], [10.444, 6.027, 17.813], [4.69, 5.148, 22.313], [4.685, 9.308, 25.875], [4.688, 6.867, 25.94], [9.943, 8.15, 19.578], [6.435, 9.271, 23.922], [4.686, 4.054, 25.886], [9.938, 6.545, 24.115], [4.685, 1.612, 25.932], [9.938, 9.274, 23.92], [6.438, 8.018, 25.508], [3.424, 3.513, 18.378], [1.692, 1.172, 17.924], [2.938, 9.269, 23.921], [1.159, 1.254, 20.588], [9.987, 3.979, 21.872], [2.807, 2.502, 20.119], [6.037, 5.396, 20.168], [1.186, 5.428, 24.416], [9.938, 8.016, 25.502], [1.188, 4.054, 25.888], [1.187, 1.612, 25.934], [10.053, 5.253, 20.209], [2.938, 8.017, 25.508], [2.936, 1.295, 24.116], [7.344, 5.456, 15.362], [4.543, 1.114, 20.561], [9.937, 2.761, 25.515], [6.437, 2.761, 25.514], [3.421, 4.901, 19.901], [3.433, 2.938, 13.912], [8.186, 4.054, 25.89], [8.364, 2.657, 22.083], [2.936, 4.018, 23.932], [4.64, 10.157, 22.21], [9.915, 0.162, 20.353], [4.686, 0.179, 24.402], [1.182, 6.867, 25.938], [6.437, 1.295, 24.119], [8.253, 1.38, 20.594], [2.939, 3.983, 21.767], [8.187, 1.612, 25.936], [2.662, 9.034, 21.857], [1.166, 0.011, 22.268], [10.074, 2.039, 16.24], [5.756, 7.979, 20.489], [1.186, 9.307, 25.874], [6.534, 3.092, 18.169], [8.187, 0.182, 24.402], [6.459, 0.305, 20.44], [3.139, 6.621, 15.672], [6.623, 9.264, 21.827], [2.937, 2.761, 25.512], [8.846, 0.752, 16.842], [4.848, 1.975, 18.662], [10.028, 7.854, 17.879], [7.909, 0.116, 15.604], [0.595, 7.636, 13.387], [1.014, 7.998, 21.854], [3.028, 2.962, 16.198], [4.732, 6.588, 20.044], [1.272, 5.097, 22.305], [3.795, 4.115, 12.393], [4.544, 1.368, 13.443], [9.97, 1.747, 12.559], [3.907, 9.205, 16.263], [4.419, 6.905, 18.444], [1.266, 8.305, 17.13], [2.033, 2.056, 12.252], [1.505, 6.557, 12.462], [1.841, 8.756, 14.186], [6.787, 3.958, 14.885], [10.153, 4.386, 18.673], [5.105, 4.319, 17.702], [8.557, 4.046, 18.017], [1.225, 3.729, 17.978], [7.146, 2.752, 16.143], [10.042, 2.73, 19.938], [1.493, 1.895, 16.363], [7.541, 3.535, 13.448], [10.436, 6.81, 14.718], [3.421, 7.289, 21.045], [5.044, 3.982, 14.698], [1.881, 0.689, 15.236], [2.602, 8.219, 15.851], [7.874, 1.32, 18.288]]}, "structure_after_r2SCAN": {"cell_angstrom": [10.5, 10.5, 31.0], "elements": "O O Si O Si O O O O O Si Si O O O O O O O Si O O Si O O O O O Si O O O O Si O Si O Si O O Si O O O Si O O O Si O Si Si Si Si Si O O O O O O O O O Si Si Si Si O Si O Si Hf O O O Hf Hf O O O O O O Hf Hf O O O O O O O O O O O O O O O Hf Hf O O Hf Hf O O Hf Hf O O O Hf O O Hf Hf Hf O Hf O O O O O Hf O O Hf Hf O Hf O O O O Hf Hf O O Hf Hf Mo O Mo O Mo O O Tc O O O O O O O O O O Tc Mo O O O O O Mo O O O O O Mo O", "tags": "000100110111100000111011001101010000010101100100101111111100111110000000112212212121222121111221222222112111122221221122112121122211211112121112111111111111111111111111111111111", "positions_angstrom": [[3.497, 2.172, 6.157], [4.709, 10.22, 8.484], [0.591, 2.062, 8.519], [7.302, 2.48, 9.262], [2.102, 1.363, 6.168], [1.678, 7.81, 5.06], [0.805, 10.426, 11.133], [2.966, 1.224, 9.895], [9.574, 1.588, 8.176], [8.734, 0.592, 10.442], [7.056, 4.042, 9.633], [9.724, 5.049, 11.116], [5.962, 4.353, 10.79], [1.025, 2.388, 5.502], [9.637, 4.157, 6.25], [4.038, 8.484, 5.712], [7.383, 0.137, 8.126], [5.687, 0.768, 6.317], [4.996, 8.096, 10.528], [4.676, 5.128, 11.447], [10.478, 5.966, 10.002], [10.448, 8.305, 8.792], [4.51, 1.016, 9.452], [8.514, 4.389, 10.267], [1.365, 6.654, 7.44], [8.922, 6.267, 7.871], [8.4, 7.552, 10.13], [2.383, 7.91, 9.7], [2.509, 8.99, 5.818], [9.762, 8.505, 12.326], [2.26, 10.498, 5.292], [0.448, 2.121, 10.132], [4.19, 7.248, 8.088], [8.236, 1.189, 8.994], [9.948, 6.637, 5.525], [6.011, 10.142, 7.459], [7.526, 5.428, 5.831], [3.879, 7.277, 9.663], [5.747, 3.474, 6.232], [5.264, 9.26, 12.866], [4.978, 2.168, 6.772], [9.06, 6.054, 12.212], [0.251, 4.118, 11.922], [4.911, 2.234, 8.415], [9.001, 5.64, 6.379], [7.171, 7.913, 12.303], [5.216, 6.1, 6.192], [1.629, 1.094, 7.716], [0.738, 2.861, 12.791], [0.963, 3.523, 7.879], [5.595, 7.896, 12.044], [9.553, 7.005, 9.14], [4.701, 0.162, 12.3], [2.223, 0.711, 11.235], [8.59, 7.541, 11.746], [3.837, 5.764, 10.218], [5.113, 6.383, 12.43], [8.621, 7.921, 17.039], [6.573, 4.87, 8.285], [2.074, 9.091, 7.37], [9.725, 10.267, 17.088], [5.316, 0.769, 10.868], [1.432, 3.256, 14.196], [3.199, 10.178, 11.93], [10.121, 1.038, 11.104], [6.244, 4.941, 6.678], [4.938, 7.596, 6.72], [1.471, 7.997, 8.366], [6.199, 8.6, 6.992], [1.042, 6.544, 5.841], [1.518, 5.007, 5.557], [0.704, 3.779, 6.277], [10.323, 9.431, 21.423], [5.126, 3.02, 21.57], [6.898, 6.946, 23.82], [10.398, 4.423, 23.631], [6.942, 4.475, 21.539], [8.648, 5.83, 24.113], [8.644, 9.709, 25.566], [8.638, 0.423, 21.962], [6.898, 4.421, 23.629], [1.571, 3.055, 21.642], [3.398, 6.945, 23.822], [7.269, 3.24, 19.964], [5.148, 5.831, 24.112], [1.646, 0.583, 24.098], [8.651, 7.27, 25.633], [8.612, 5.53, 21.968], [10.397, 1.702, 23.812], [3.322, 10.867, 20.04], [8.657, 8.428, 21.604], [10.848, 6.481, 17.555], [5.174, 5.608, 21.928], [5.145, 9.71, 25.57], [5.148, 7.27, 25.636], [10.083, 8.543, 19.315], [6.895, 9.674, 23.617], [5.146, 4.456, 25.582], [10.398, 6.948, 23.811], [5.146, 2.015, 25.627], [10.398, 9.676, 23.615], [6.899, 8.42, 25.203], [3.754, 3.931, 18.047], [1.717, 1.507, 17.927], [3.398, 9.671, 23.616], [1.609, 1.63, 20.243], [10.426, 4.384, 21.578], [3.213, 2.92, 19.798], [6.447, 5.511, 19.646], [1.647, 5.831, 24.111], [10.398, 8.418, 25.198], [1.648, 4.457, 25.583], [1.647, 2.014, 25.629], [10.599, 5.712, 19.957], [3.398, 8.42, 25.203], [3.397, 1.697, 23.811], [7.257, 5.932, 14.836], [5.036, 1.558, 20.256], [10.398, 3.164, 25.21], [6.897, 3.163, 25.209], [3.8, 5.326, 19.611], [3.552, 2.94, 13.834], [8.646, 4.456, 25.585], [8.873, 3.026, 21.802], [3.396, 4.421, 23.627], [5.108, 10.53, 21.9], [10.355, 0.565, 20.039], [5.146, 0.581, 24.097], [1.643, 7.269, 25.633], [6.897, 1.698, 23.814], [8.67, 1.748, 20.322], [3.343, 4.367, 21.456], [8.647, 2.014, 25.631], [3.132, 9.47, 21.545], [1.635, 0.409, 21.956], [10.226, 2.441, 16.104], [6.382, 8.075, 20.308], [1.646, 9.709, 25.569], [6.865, 3.873, 18.091], [8.647, 0.584, 24.097], [6.893, 0.592, 20.114], [3.248, 7.117, 15.738], [7.08, 9.602, 21.545], [3.397, 3.163, 25.207], [8.886, 1.213, 16.587], [5.27, 2.546, 18.409], [10.178, 8.226, 17.625], [7.845, 0.79, 15.332], [0.692, 7.743, 13.34], [1.492, 8.422, 21.41], [3.242, 3.01, 16.029], [5.179, 6.88, 19.786], [1.728, 5.504, 22.018], [3.794, 4.096, 12.287], [4.615, 1.353, 13.384], [10.042, 1.751, 12.568], [4.077, 9.693, 16.062], [4.899, 7.349, 18.224], [1.381, 8.907, 16.932], [2.087, 2.025, 12.24], [1.566, 6.565, 12.508], [1.934, 8.961, 13.97], [6.897, 4.316, 14.655], [10.538, 4.835, 18.441], [5.324, 4.806, 17.277], [8.85, 4.67, 17.923], [1.561, 4.123, 17.652], [7.458, 3.407, 16.059], [10.406, 3.189, 19.602], [1.598, 2.124, 16.306], [7.706, 3.723, 13.311], [10.548, 7.034, 14.737], [3.934, 7.727, 20.744], [5.175, 4.045, 14.482], [1.856, 0.768, 15.314], [2.735, 8.732, 15.702], [8.113, 1.896, 18.061]]}, "run_times": ["melt and quench of 2 cells with the learned potential PET-MAD, 64 runs (177 atoms): 2,484 to 8,202 s each on 4 vCPUs (AMD EPYC, Intel Xeon).", "r²SCAN relaxation, 128 runs (177 atoms): 149 to 1,150 s each on 16 vCPUs (AMD EPYC, Intel Xeon).", "HSE06 single point, 4 runs (177 atoms): 838 to 1,922 s each on 16 vCPUs (AMD EPYC, Intel Xeon)."]}